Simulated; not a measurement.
{"formula": "Sr2MnTiO5", "space_group": "Ima2", "property": "dielectric response", "method": {"name": "r²SCAN+U (U = 1.7 eV on Mn and 1.4 eV on Ti) finite displacements for the vibrations and the Born charges, by forces and Berry phases, and HSE06 perturbation theory for the electronic permittivity, at 0 K, in its magnetic order and averaged over that order's domains", "program": "dft", "known_error": "In our tests of this method on magnetic insulators in which HSE06 gave a value, most of them with a U, the electronic permittivity was typically 5% from the measured one (12 crystals, whose mean errors reached 10%), and the static one typically 7% (15, many measured at room temperature, whose mean errors reached 21%)."}, "notes": ["Perturbation theory here doesn't take r²SCAN with spin, so the electronic permittivity is HSE06's, on the same structure.", "The indices and the reflectance, at normal incidence, hold well below the gap and above the vibrations, and the polarisability is by Clausius and Mossotti's relation. A single permittivity is a mean over directions, and the single index and the reflectance follow from the mean electronic permittivity. The principal indices are listed lowest first, and the birefringence is their spread.", "Tensors have x along a and y in the plane of a and b, and a Born tensor is that of the atom at its site's listed position, with a row for each direction of the field. An element's sites are numbered in the structure's order.", "The listed frequencies are harmonic, at Γ and transverse, with each degenerate set given once. Stability away from Γ wasn't calculated.", "The static permittivity is for a cell that keeps its shape, so it leaves out any part from a piezoelectric strain.", "The remaining notes are on the crystal's structure and ground state.", "In our tests on oxides of divalent Mn or Ni, the gap in r²SCAN with a U was mostly too narrow, by up to 1.8 eV.", "r²SCAN+U can choose the wrong magnetic order, or give one to a crystal that really has none."], "caution": "Some of these results are doubtful; see the notes after them.", "structure": {"cell": {"a": 15.899, "b": 5.599, "c": 5.548}, "sites": [["Sr", "8c", 0.113, 0.0101, 0], ["Mn", "4b", 0.25, 0.5572, 0.028], ["Ti", "4a", 0, 0, 0.4986], ["O", "4b", 0.25, 0.6088, 0.3879], ["O", "8c", 0.0069, 0.7464, 0.2439], ["O", "8c", 0.1241, 0.0329, 0.4828]], "relaxed_in": "r²SCAN+U (U = 1.7 eV on Mn and 1.4 eV on Ti)", "starting_structure": "a calculated one from the Materials Project"}, "values": {"static_permittivity": 37.6, "electronic_permittivity": 4.31, "ionic_permittivity": 33.3, "refractive_index": 2.08, "principal_refractive_indices": [2.053, 2.056, 2.119], "birefringence": 0.065, "reflectance_below_the_gap": 0.122, "electronic_polarisability_Å3_per_formula_unit": 15.5, "static_permittivity_tensor": [[16.0, 0, 0], [0, 46.4, 0], [0, 0, 50.3]], "electronic_permittivity_tensor": [[4.49, 0, 0], [0, 4.23, 0], [0, 0, 4.22]], "born_charges_e": [{"site": "Sr", "mean": 2.42, "tensor": [[2.4, -0.22, -0.13], [-0.18, 2.46, 0.05], [-0.07, 0.05, 2.4]]}, {"site": "Mn", "mean": 2.12, "tensor": [[2.93, 0, 0], [0, 1.51, -0.16], [0, -0.22, 1.92]]}, {"site": "Ti", "mean": 6.22, "tensor": [[5.57, 0.3, 0], [-0.24, 6.61, 0], [0, 0, 6.47]]}, {"site": "O1", "mean": -2.32, "tensor": [[-2.59, 0, 0], [0, -1.97, -0.24], [0, -0.31, -2.39]]}, {"site": "O2", "mean": -2.91, "tensor": [[-1.52, 0.03, 0.03], [-0.02, -3.64, -1.61], [-0.02, -1.63, -3.57]]}, {"site": "O3", "mean": -2.52, "tensor": [[-3.84, 0.07, 0.01], [0.12, -1.89, 0.03], [0.01, 0.01, -1.83]]}], "infrared_active_frequencies_cm-1": [100, 107, 120, 121, 127, 132, 142, 156, 167, 177, 182, 188, 193, 194, 197, 214, 235, 239, 239, 272, 276, 290, 294, 297, 331, 357, 360, 409, 414, 419, 435, 462, 482, 507, 510, 515, 516, 560, 602], "permittivity_that_each_adds": [2.05, 0.03, 0.99, 0.53, 4.14, 0.11, 0.26, 0.34, 5.31, 2.94, 0.01, 2.3, 0.01, 4.18, 5.27, 0.04, 0.0, 0.46, 0.07, 0.07, 0.01, 0.0, 0.1, 0.03, 0.17, 0.18, 2.92, 0.02, 0.01, 0.01, 0.0, 0.13, 0.17, 0.22, 0.01, 0.01, 0.14, 0.05, 0.0], "other_optical_frequencies_cm-1": [119, 122, 148, 217, 251, 298, 328, 422, 447, 467, 486, 777], "highest_polar_longitudinal_frequency_cm-1": 674}, "ground_state": {"method": "r²SCAN+U", "program": "dft", "energy_above_hull_meV_per_atom": 42, "magnetic_order": "antiferromagnetic"}, "notes_on_the_results": {"notes": ["Of the 33.3 that the ions add to the mean permittivity, 5.31 comes from the vibration at 167 cm⁻¹ (kinetic energy 34% Ti, 33% O and 29% Sr), 5.27 from that at 197 cm⁻¹ (67% Ti, 18% O and 11% Sr) and 4.18 from that at 194 cm⁻¹ (65% O and 25% Sr). The lowest vibration that adds 0.1 or more is at 100 cm⁻¹ (40% Mn, 34% Sr and 24% O), and adds 2.05. The polar vibrations' mean frequency, weighted by what each adds and taken over inverse squares, is 164 cm⁻¹.", "The lowest optical vibration's kinetic energy is 40% Mn, 34% Sr and 24% O, and the highest one's 99% O.", "Where the gap without exact exchange is narrow or closed, as it is here, HSE06's electronic permittivity can be far off.", "For comparison, the crystal was relaxed again and calculated wholly in PBEsol, with a U of 3.9 eV on Mn. Its volume there is 1.3% smaller. Its gap on the k-mesh is then 1.05 eV. That gives a mean electronic permittivity of 5.12 and a static one of 42.1, with the lowest vibration at 102 cm⁻¹. That relaxation, and any run in PBEsol with phonons or Berry phases, count in this record's times, but not in its values."]}, "run_times": {"this_property": ["r²SCAN+U finite-difference Γ-point phonons with their ground state (36 atoms, 60 k-points, spin-polarised): 3.4 h on 16 vCPUs (AMD EPYC).", "r²SCAN+U single point with Berry-phase polarisation, 36 runs (36 atoms, 196 k-points, spin-polarised): 4.9 to 16 min each on 32 vCPUs, summing to 5.8 h.", "r²SCAN+U single point with Berry-phase polarisation, 19 runs (36 atoms, 196 k-points, spin-polarised): 77 to 92 s each on one H100 GPU, summing to 25 min.", "HSE06 single point (36 atoms, 20 k-points, spin-polarised): 1.9 min on 16 vCPUs (AMD EPYC).", "HSE06 DFPT permittivity and Born charges with their ground state (36 atoms, 20 k-points, spin-polarised): 56 min on 32 vCPUs (AMD EPYC).", "PBEsol+U single point, 2 runs (36 atoms, spin-polarised): 59 s (24 k-points) and 3.2 min (108 k-points) on 4 vCPUs (Intel Xeon 6975P-C).", "PBEsol+U relaxation (36 atoms, 24 k-points, spin-polarised, 6 steps): 69 s on 16 vCPUs (Intel Xeon).", "PBEsol+U single point with band energies (36 atoms, 108 k-points, bands at 66 k-points, spin-polarised): 7 s on one H100 GPU.", "PBEsol+U single point with band energies, 2 runs (36 atoms, 108 k-points, spin-polarised): 43 s (bands at 15 k-points) and 64 s (bands at 33 k-points) on 16 vCPUs (AMD EPYC).", "PBEsol+U DFPT Γ-point phonons, permittivity and Born charges with their ground state (36 atoms, 60 k-points, 80-point k-mesh for the field's response in a reduced basis, spin-polarised): 12 min on one H100 GPU.", "Together these used 271 vCPU-hours and 38 min of an H100."]}}